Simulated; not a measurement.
{"formula": "Ta2AlB", "space_group": "P6_3/mmc", "property": "plasma frequency and Fermi velocity", "method": {"name": "r²SCAN", "program": "The DFT code and BoltzTraP2 26.3.1", "known_error": "In our tests on 28 metals, its plasma frequencies missed the measured ones by 13% in the median and were mostly too high, most of all in the magnets Fe and FeSn, at 1.7 and 2.6 times the measured."}, "notes": ["BoltzTraP2 interpolated the bands from 5880 irreducible k-points. The sums over the Fermi surface are at 300 K, without spin–orbit coupling. The plasma frequency is Drude's, unscreened. All electrons are taken to have one mean free path λ, which isn't calculated. Correlations that make electrons heavier are left out."], "structure": {"cell": {"a": 3.161, "c": 13.885}, "sites": [["Ta", "4f", "1/3", "2/3", 0.591], ["Al", "2c", "1/3", "2/3", 0.25], ["B", "2a", 0, 0, 0]], "relaxed_in": "r²SCAN", "starting_structure": "a calculated one from the Open Quantum Materials Database"}, "values": {"plasma_frequency_eV": 4.16, "rms_fermi_velocity_1e5_m_per_s": 6.46, "resistivity_times_mean_free_path_1e-16_ohm_m2": 19.3, "lowest_plasma_frequency_eV": 4.03, "highest_plasma_frequency_eV": 4.23, "resistivity_times_mean_free_path_along_best_axis_1e-16_ohm_m2": 18.6, "resistivity_times_mean_free_path_along_worst_axis_1e-16_ohm_m2": 19.7}, "ground_state": {"method": "r²SCAN", "program": "dft", "energy_above_hull_meV_per_atom": 90, "magnetic_order": "none"}, "notes_on_the_results": {"notes": ["The plasma frequency is 4.23 eV in the ab plane and 4.03 along c, with a root mean square of 4.16. On their own k-mesh, these sums have 0.24 states per eV and atom at the Fermi level.", "The resistivity times λ is 19.7 × 10⁻¹⁶ Ω m² in the ab plane and 18.6 along c, with a harmonic mean of 19.3."]}, "run_times": {"this_property": ["r²SCAN single point with band energies, 2 runs (8 atoms, 441 k-points): 9 s (bands at 81 k-points) and 10 s (bands at 144 k-points) on 4 vCPUs (AMD EPYC).", "r²SCAN single point with band energies, 11 runs (8 atoms, 441 k-points): from 5 s (bands at 320 k-points) to 22 s (bands at 2,100 k-points) on 16 vCPUs (AMD EPYC), summing to 2.0 min.", "BoltzTraP2, band interpolation and Boltzmann transport, 5 runs (8 atoms, 6 bands): from 6 s (81 irreducible k-points) to 40 s (2,100 irreducible k-points) on 4 vCPUs (AMD EPYC), summing to 75 s.", "BoltzTraP2, band interpolation and Boltzmann transport (8 atoms, 6 bands, 5,880 irreducible k-points): 4.0 min on 32 vCPUs (AMD EPYC).", "Together these used 2.8 vCPU-hours."]}}